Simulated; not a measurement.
{"formula": "KMnCl4", "space_group": "C2/c", "property": "band gap", "method": {"name": "HSE06, without phonons or spin–orbit coupling", "program": "dft", "known_error": "In our tests on 44 magnetic insulators of 3d metals, HSE06 missed the measured gap, mostly an edge of absorption, by 0.7 eV on average, and was usually too wide."}, "notes": ["Whether the gap is direct is judged in the zone of the magnetic cell, which is twice as large as the crystal's primitive cell and folds its bands.", "The remaining notes are on the crystal's structure and ground state.", "r²SCAN+U+rVV10 can choose the wrong magnetic order, or give one to a crystal that really has none."], "caution": "The crystal's structure or ground state is in some doubt; see the notes after the results.", "values": {"band_gap_eV": 2.36, "gap_type": "indirect", "least_direct_gap_eV": 2.4, "sizes_of_the_largest_moments_within_atomic_spheres_μB": {"Mn": 3.73}}, "structure": {"cell": {"a": 6.544, "b": 16.167, "c": 6.475, "beta": 89.34}, "sites": [["K", "4e", 0, 0.1766, 0.25], ["Mn", "4e", 0, 0.4424, 0.25], ["Cl", "8f", 0.2046, 0.4568, 0.597], ["Cl", "8f", 0.2271, 0.3424, 0.151]], "relaxed_in": "r²SCAN+U+rVV10 (U = 1.7 eV on Mn)", "starting_structure": "a calculated one from the Alexandria database"}, "ground_state": {"method": "r²SCAN+U+rVV10", "program": "dft", "energy_above_hull_meV_per_atom": 52, "band_gap_eV": 1.26, "magnetic_order": "antiferromagnetic"}, "notes_on_the_results": {"notes": ["The remaining notes are on the crystal's structure and ground state.", "The crystal's relaxation moved far from the starting structure."]}, "run_times": {"this_property": ["HSE06 single point with band energies (24 atoms, 12 k-points, bands at 8 k-points, spin-polarised): 73 s on 32 vCPUs (Intel Xeon)."]}}